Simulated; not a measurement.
{"material": "anatase TiO₂ with 4 Si for Ti in 8 formula units, with its cations in a quasi-random order, stress-free", "wanted": "its permittivity, soft modes and gap, as a capacitor's dielectric", "series": ["anatase TiO₂ with 4 M for Ti in 8 formula units, with its cations in a quasi-random order, stress-free: M changes", "anatase TiO₂ with n times 1 Si for Ti, with its cations in a quasi-random order, stress-free: the share changes"], "method": "Plane-wave PAW DFT in VASP 6.6.1 (a patched build, r10), at 0 K and without spin, in a neutral periodic cell, Ti₄Si₄O₁₆. It has a cutoff of 600 eV, mostly the GW potentials, a correction for Pulay stress, and 8 k-points, moved a quarter of a step off Γ. Its cations' order is the one in that cell whose pair correlations are nearest to a random alloy's. The learned potential PET-MAD searched for distortions from 34 shaken starts, and PBEsol relaxed its lowest 2 minima and went on from the lowest. As the cell repeats, its added Si atoms form endless sheets of sites under 4 Å apart. Each functional relaxed the atoms and the lattice itself, and went on downhill wherever a vibration at Γ was unstable, alone or with a strain, whose stiffness was taken from the learned potential. So only distortions with this cell's period were tried. Force constants are by central differences: along all 69 directions in PBEsol, and along the soft and polar ones (11 in r²SCAN+rVV10 and 12 in the LDA) in the others, with PBEsol's between the rest. Optical permittivities and Born charges are by perturbation theory, which VASP doesn't have for meta-GGAs. So each permittivity that is labelled r²SCAN+rVV10 has that functional's structure and forces, but PBEsol's optical part and Born charges on that structure. For fields of 1 MV/cm, the atoms are relaxed at fixed strain under the field's forces on their zero-field Born charges, with the symmetry that the field leaves. Gaps are on a finer mesh through Γ. A hybrid's is for the r²SCAN+rVV10 structure, as PBEsol's gap there plus the hybrid's change from it on a coarse mesh. The dielectric-dependent hybrid is PBE0 with its share of exact exchange set to 1 over PBEsol's mean optical permittivity there.", "definitions": "Permittivities are relative and at fixed strain, for one domain with classical ions at 0 K, and have no part from moving walls, hopping defects or carriers. a, b and c are the conventional axes of the ideal anatase structure, as this cell deforms them. Where it shears them, values along a, b and c are along the three perpendicular directions that lie nearest to them. A mean is a third of the trace. A numerical range is for every force constant being 0.1 eV/Å² stiffer or softer, and a permittivity is given as over a value where a direction that carries a dipole is too flat to resolve. The permittivity between two fields is the change in electric displacement over the change in field, each applied to the relaxed cell. An axis's soft mode is the lowest transverse vibration that gives at least a tenth of the ions' permittivity along it, or else the one that gives most. Where several give about a tenth, a slight change in the forces can change which that is. A negative frequency is an imaginary one. A polar distortion is one that allows a polarisation which the ions on their ideal sites wouldn't, and may be only a dopant's off-centring. Shifts are from the nearest ideal sites, less the anions' mean shift. Their polarisation has no part from the electrons, and includes that of the atoms that move around a dopant or vacancy, which isn't ferroelectricity. Space groups hold within 0.012 Å, and coordinations are Hoppe's effective ones. A cell's framework is the bonds of the cations on Ti's sites, up to 1.3 times each one's mean length. The cell counts as its phase while it keeps most of the ideal framework's bonds, gains few others, and keeps roughly its shape, so it may be tilted, distorted, or rebuilt around a dopant.", "known_errors": ["Against measurements, where the first method is judged by marks that were set beforehand. In these checks alone, a cell with any polar distortion counts as having a 1/ε of 0, since none of the measured crystals is ferroelectric.", "1/ε of rutile, anatase, SnO₂ and GeO₂ at room temperature, in r²SCAN+rVV10, PBEsol and the LDA: 7 values are off by a mean 27%, 31% and 21%, or with signs −23%, −31% and −19% (mark 20%). That misses.", "1/ε of rutile, titanates and BaZrO₃ under 50 K, in r²SCAN+rVV10, PBEsol and the LDA: 6 values are off by a mean 32%, 49% and 31%, or with signs −27%, −49% and −2.7% (mark 20%). That misses.", "1/ε between undoped oxides or their axes, in r²SCAN+rVV10, PBEsol and the LDA: 20 changes are off by 23%, 24% and 26% of their mean size (mark 50%); the sign is right in 20, 20 and 20 of 20 (mark 80%). That passes. Scored again afterwards, with each polar cell's own permittivity: 20 changes are off by 24%, 26% and 26% of their mean size; the sign is right in 20, 19 and 20 of 20.", "1/ε with doping or alloying, in rutile, perovskites and MgO, where Al in rutile has only a sign, in r²SCAN+rVV10, PBEsol and the LDA: 7 changes are off by 132%, 122% and 136% of their mean size (mark 50%); the sign is right in 8, 5 and 7 of 10 (mark 80%). That misses. Scored again afterwards, with each polar cell's own permittivity: 7 changes are off by 62%, 72% and 63% of their mean size; the sign is right in 8, 6 and 7 of 10.", "SrTiO₃'s permittivity between ±1 MV/cm at room temperature, from a fit that is probably extrapolated, and which of two directions in rutile a field lowers more, in r²SCAN+rVV10, PBEsol and the LDA: 1 value is off by 39%, 54% and 17%, or with signs 39%, 54% and 17% (mark 30%); the sign is right in 1, 1 and 1 of 1 (mark 100%). That misses.", "Undoped oxides' soft modes at room temperature, in r²SCAN+rVV10, PBEsol and the LDA: 11 values are off by a mean 17%, 27% and 15%, or with signs −14%, −27% and −9% (mark 15%). That misses.", "Undoped oxides' lattice constants at room temperature, in r²SCAN+rVV10, PBEsol and the LDA: 12 values are off by a mean 0.2%, 0.3% and 1.2%, or with signs −0.2%, −0.3% and −1.2% (mark 0.5%). That passes.", "Undoped oxides' optical permittivity, which for the first method is PBEsol's on its structure, in r²SCAN+rVV10, PBEsol and the LDA: 7 values are off by a mean 15%, 16% and 15%, or with signs 15%, 16% and 15% (mark 10%). That misses.", "Undoped oxides' gaps, mostly optical ones, in HSE06, the dielectric-dependent hybrid, r²SCAN+rVV10, PBEsol and the LDA: 18 values are off by a mean 8%, 6%, 29%, 42% and 40%, or with signs −2.6%, 3.0%, −29%, −42% and −40% (mark 10%); 11 changes are off by 38%, 20%, 38%, 48% and 43% of their mean size (mark 50%); the sign is right in 10, 11, 10, 9 and 10 of 11 (mark 80%). That passes.", "A ferroelectric cell's permittivity is that of one frozen domain. So a dopant or strain that makes it more polar can lower it here, and yet raise it at room temperature, by bringing the Curie point nearer. No such permittivity has a check against measurements.", "A finer k-mesh moved a soft mode's force constant by up to 0.1 eV/Å² in rutile, anatase and SrTiO₃, which is about 3% of a permittivity of 100, and 30% of one of 1,000. Equivalent axes can differ by as much. Four cases were repeated whole on finer meshes, which moved their gaps by under 1%.", "In the first 63 repeats in Quantum ESPRESSO, with other potentials, PBEsol's 1/ε differed by a median 3%. Soft crystals differed more: KTaO₃'s permittivity was about 330 here and 2,500 there, and BaO's 109 and 75.", "A doped cell is one arrangement, and not an average over them. So the arrangement, and the cell's shape, can decide the sign of a change, and of a trend with the share.", "The learned potential slightly favours polar forms. Of the first 135 cells that were searched again from another seed, two ended lower, by 1 and 4 meV per formula unit. "], "doubts": ["Some of these results are doubtful; see the notes after them."], "static_permittivity_along_a_b_c": {"r²SCAN+rVV10": [21.8, 21.8, 14.2], "PBEsol": [21.9, 21.9, 14.5], "LDA": [20.7, 20.7, 14.2]}, "mean_static_permittivity": {"r²SCAN+rVV10": 19.3, "PBEsol": 19.4, "LDA": 18.5}, "principal_static_permittivities": {"r²SCAN+rVV10": [14.2, 19.6, 24.1], "PBEsol": [14.5, 20.1, 23.7], "LDA": [14.2, 18.7, 22.7]}, "optical_permittivity_along_a_b_c": {"PBEsol on the r²SCAN+rVV10 structure": [5.02, 5.02, 4.94], "PBEsol": [5.01, 5.01, 4.94], "LDA": [5.0, 5.0, 4.92]}, "along b (the most polarisable axis in PBEsol)": {"static_permittivity's_numerical_range": {"r²SCAN+rVV10": [21.2, "no upper bound"], "PBEsol": [21.5, 22.5], "LDA": [20.1, "no upper bound"]}, "permittivity_between_fields_of_±1_MV_per_cm": {"r²SCAN+rVV10": 21.9, "PBEsol": 21.9, "LDA": 20.7}, "polarisation_gained_in_each_field_uC_per_cm2": {"r²SCAN+rVV10": [1.85, 1.85], "PBEsol": [1.85, 1.85], "LDA": [1.74, 1.74]}, "energy_stored_in_each_field_J_per_cm3": {"r²SCAN+rVV10": [0.92, 0.92], "PBEsol": [0.93, 0.93], "LDA": [0.87, 0.87]}}, "soft_mode_along_a_b_c_per_cm": {"r²SCAN+rVV10": [336, 336, 267], "PBEsol": [319, 319, 262], "LDA": [385, 385, 269]}, "its_share_of_the_ions'_permittivity": {"r²SCAN+rVV10": [0.12, 0.12, 0.13], "PBEsol": [0.1, 0.1, 0.13], "LDA": [0.13, 0.13, 0.12]}, "the_cell's_lowest_and_highest_optical_vibration_per_cm": {"PBEsol": [55, 879]}, "gap_eV": {"r²SCAN+rVV10": 2.19, "PBEsol": 1.8, "LDA": 1.75, "HSE06": 3.43, "dielectric-dependent hybrid": 3.7}, "dielectric-dependent_hybrid's_share_of_exact_exchange": 0.2, "space_group": {"r²SCAN+rVV10": "P222_1", "PBEsol": "P222_1", "LDA": "P222_1"}, "a_b_c_A": {"r²SCAN+rVV10": [3.625, 3.625, 9.054], "PBEsol": [3.631, 3.631, 9.102], "LDA": [3.604, 3.604, 9.04]}, "angles_deg": {"r²SCAN+rVV10": [90.0, 90.0, 89.9], "PBEsol": [90.0, 90.0, 89.9], "LDA": [90.0, 90.0, 89.9]}, "volume_per_formula_unit_A3": {"r²SCAN+rVV10": 29.74, "PBEsol": 30.0, "LDA": 29.35}, "mean_polar_shift_of_Ti_along_a_b_c_A": {"r²SCAN+rVV10": [0.0, 0.0, 0.0], "PBEsol": [0.0, 0.0, 0.0], "LDA": [0.0, 0.0, 0.0]}, "what_explains_them_in_r²SCAN+rVV10": {"by_element": {"Si": {"mean_bond_A": 1.793, "shortest_bond_A": 1.745, "coordination": 5.9, "largest_shift_A": 0.15, "mean_PBEsol_born_charge_along_a_b_c_e": [4.38, 4.38, 4.32]}, "Ti": {"mean_bond_A": 1.922, "shortest_bond_A": 1.883, "coordination": 5.9, "largest_shift_A": 0.12, "mean_PBEsol_born_charge_along_a_b_c_e": [5.58, 5.58, 4.85]}, "O": {"largest_shift_A": 0.21, "mean_PBEsol_born_charge_along_a_b_c_e": [-2.49, -2.49, -2.29]}}, "framework's_bonds": {"ideal": 48, "lost": 0, "new": 0}, "valence_edge": {"over_the_mean_potential_at_the_oxygen_cores_eV": 123.01, "elements'_shares": {"O": 0.97}}, "conduction_edge": {"over_the_mean_potential_at_the_oxygen_cores_eV": 125.2, "elements'_shares": {"Ti": 0.98}}}, "changes": {"from": "anatase TiO₂, stress-free", "1000 over the mean static permittivity": {"r²SCAN+rVV10": 30.8, "PBEsol": 32.2, "LDA": 31.6, "methods_agree_on_the_sign": "yes"}, "the permittivity between fields of ±1 MV/cm along the most polarisable axis": {"r²SCAN+rVV10": -35.4, "PBEsol": -40.7, "LDA": -32.4, "methods_agree_on_the_sign": "yes"}, "the gap, in eV": {"r²SCAN+rVV10": -0.36, "PBEsol": -0.34, "LDA": -0.36, "HSE06": -0.26, "dielectric-dependent hybrid": 0.2, "methods_agree_on_the_sign": "no"}}, "r²SCAN+rVV10_structure": {"cell_A": [[3.627, 3.627, 0.0], [3.622, -3.622, 0.0], [0.0, 0.0, -9.054]], "fractional_positions": {"Si": "0.0063 0.5000 0.5000; 0.4937 0.0000 0.5000; 0.2500 0.2500 0.2666; 0.2500 0.7500 0.7334", "Ti": "0.0052 0.0000 0.0000; 0.7500 0.2500 0.7371; 0.7500 0.7500 0.2629; 0.4948 0.5000 0.0000", "O": "0.0115 0.4917 0.3074; 0.0115 0.5083 0.6926; 0.0121 0.9908 0.7754; 0.4885 0.0083 0.3074; 0.2500 0.2500 0.0652; 0.2500 0.2500 0.4651; 0.4885 0.9917 0.6926; 0.0121 0.0092 0.2246; 0.2500 0.7500 0.5349; 0.2500 0.7500 0.9348; 0.4879 0.5092 0.7754; 0.7500 0.2500 0.5265; 0.7500 0.7500 0.0483; 0.7500 0.7500 0.4735; 0.7500 0.2500 0.9517; 0.4879 0.4908 0.2246"}}, "notes_on_the_results": {"doubts": ["In r²SCAN+rVV10 and the LDA a vibration that carries a dipole is so soft that the static permittivity along b (the most polarisable axis in PBEsol) is uncertain by more than 20%."]}, "run_times": ["a search with the learned potential PET-MAD (24 atoms): 83 s on 16 vCPUs (AMD EPYC).", "PBEsol relaxation in VASP, 3 runs (24 atoms): 53 to 160 s each on 16 vCPUs (AMD EPYC, Intel Xeon).", "PBEsol forces on displaced atoms in VASP, 2 runs (24 atoms): 642 to 1,030 s each on 16 vCPUs (AMD EPYC).", "r²SCAN+rVV10 relaxation in VASP (24 atoms): 471 s on 16 vCPUs (AMD EPYC).", "PBEsol permittivity and Born charges by perturbation theory in VASP, 2 runs (24 atoms): 398 to 470 s each on 16 vCPUs (AMD EPYC, Intel Xeon).", "r²SCAN+rVV10 forces on displaced atoms in VASP, 2 runs (24 atoms): 329 to 781 s each on 16 vCPUs (AMD EPYC, Intel Xeon).", "r²SCAN+rVV10 relaxation under constant forces in VASP (24 atoms): 1,219 s on 16 vCPUs (AMD EPYC).", "r²SCAN+rVV10 levels on a fine mesh in VASP (24 atoms): 193 s on 16 vCPUs (Intel Xeon).", "PBEsol relaxation under constant forces in VASP (24 atoms): 91 s on 16 vCPUs (AMD EPYC).", "PBEsol levels on a fine mesh in VASP, 2 runs (24 atoms): 103 to 185 s each on 16 vCPUs (AMD EPYC).", "LDA relaxation in VASP (24 atoms): 74 s on 16 vCPUs (AMD EPYC).", "LDA forces on displaced atoms in VASP, 2 runs (24 atoms): 66 to 373 s each on 16 vCPUs (AMD EPYC).", "LDA permittivity and Born charges by perturbation theory in VASP (24 atoms): 421 s on 16 vCPUs (AMD EPYC).", "LDA relaxation under constant forces in VASP (24 atoms): 142 s on 16 vCPUs (AMD EPYC).", "LDA levels on a fine mesh in VASP (24 atoms): 202 s on 16 vCPUs (AMD EPYC).", "HSE06 single point in VASP (24 atoms): 362 s on 32 vCPUs (Intel Xeon).", "dielectric-dependent hybrid single point in VASP (24 atoms): 357 s on 32 vCPUs (Intel Xeon)."]}